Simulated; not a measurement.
{"what": "Modifying a surface, as before an etch: O replaced by 2 F, on bare α-Al₂O₃(0001)", "coverage": "10 exchanges in the cell, which is 7.3 per nm², or 10/7 for each (1×1) cell of the unreconstructed face", "series": "The coverage changes, through 1, 4, 7, 10 and 14 in the cell.", "method": "Plane-wave PAW DFT in our DFT code, with a smooth cutoff centred on 570 eV, a Γ-centred 2×2 mesh, a dipole correction, and Gaussian smearing of 0.02 eV, extrapolated to zero. Slabs and gases were relaxed in r²SCAN+rVV10. RPBE, rev-vdW-DF2 and HSE06 are single points on the r²SCAN+rVV10 structures and lattice, and of those only rev-vdW-DF2 has dispersion. The cell keeps the untreated lattice, so a modified layer can be strained. Energies have no zero-point, thermal or spin–orbit terms, and none is a barrier. Each slab's energy had a search for lower electronic states, spin-polarised ones included (a lighter one in HSE06). Each gas is the lowest of a few shapes, in each functional's own lowest spin, which needn't be the measured ground state.", "starting_surface": "Al₅₆O₈₄, over 137.0 Å². The slab was cut from the bulk crystal, with 4 Al–O₃–Al layers, of which the lowest is held. Its back is bare and relaxed.", "search": "Basin hopping with short anneals, on the learned potentials PET-MAD-XS and PET-MAD-S (1.6), which have no spin, tried 16,765 structures, with the added atoms on the surface, in its bonds and beneath it. From the lowest, 200 more were tried on another learned potential. The lowest structures at a neighbouring coverage (after a further search) and with other added elements were also tried here, first on a learned potential. The structure shown was missed by this coverage's own search, and found by a further search from a neighbouring coverage's lowest. The surface's own atoms could move, but none was added or lost beyond the exchange, which fixes only the net composition. A structure didn't count if a molecule had come off, if two like added atoms had bonded, if one lay among the held atoms, or if it stood over 6 Å above the starting top. DFT calculated 23 of them and relaxed 12, with PET-MAD-S choosing the optimiser's steps. The lowest in this cell needn't be the real surface's form, nor one that it can reach.", "known_errors": "This surface's values haven't been checked against measurements. On elemental metals, r²SCAN+rVV10 overbound 14 measured adatoms by a mean 12% of their bonds (0.41 eV), and RPBE erred by 5%. Against nine measured enthalpies of reactions among main-group gases, the bare electronic energies were off by a mean 2% (0.16 eV) in r²SCAN+rVV10, 8% in RPBE, 5% in rev-vdW-DF2 and 2% in HSE06. Against four of tungsten's fluorides, which also lack spin–orbit coupling, r²SCAN+rVV10 overbound by a mean 7% (0.9 eV). Removal energies haven't been checked against measurements, and aren't etch rates. They can jump by several eV between coverages, with how well the hole heals. Of about 1,600 whose remaining atoms another calculation also reached, a fifth were over 10% lower with the rest in its lowest known form. RPBE's removal energies can be far below the others'. In one test each on Si, TiN and HfO₂, relaxing the slabs in RPBE at its own volume raised them by 1, 5 and 19% (up to 0.65 eV), which closed under a fifth of that difference. A second search, twice as hard and from another seed, ended over 0.05 eV a cell above or below the first in 3 of 78 plain overlayers, and in 33 of 76 rebuilt layers. Those 33 differed by a median 3% of the mean reaction energy (0.04 eV), and four by over 10%. On the same structures and one k-point, VASP differed from our DFT code by a mean 0.7% in both 173 reaction energies (0.01 eV) and 100 removal energies (0.03 eV). Lower structures can still have been missed. A rebuilt layer's shift of levels depends on the structure that its search ended in, which all the methods share. In 76 such layers a second search moved it by a mean 22% (0.24 eV) in r²SCAN+rVV10, and by up to 2 eV, with a change of sign. It moved 78 plain overlayers' shifts by a mean 4%, and seven of those by 0.05 to 0.5 eV.", "lowest_structure_in_r²SCAN+rVV10": "Back bonds broken in the cell, besides those of the atoms that were exchanged: 0. Added atoms that lie beneath a neighbour: 3. Atoms other than H, N, O, S and halogens that lie over 1.2 Å from the starting places that they best match: 3 Al (up to 5.6 Å). New bonds among the surface's own atoms: 7 Al–O.", "reaction_energies_eV (negative is downhill)": [{"reaction": "O(surface) + 2 HF(g) → 2 F(surface) + H₂O(g)", "mean_from_the_starting_surface": {"r²SCAN+rVV10": -2.48, "RPBE": -2.05, "rev-vdW-DF2": -2.24, "HSE06": -2.22}, "methods_on_its_sign": "they agree", "mean_from_7_to_10_in_the_cell": {"r²SCAN+rVV10": -1.76, "RPBE": -1.26, "rev-vdW-DF2": -1.51, "HSE06": -1.5}}, {"reaction": "O(surface) + F₂(g) → 2 F(surface) + 1/2 O₂(g)", "mean_from_the_starting_surface": {"r²SCAN+rVV10": -5.62, "RPBE": -5.08, "rev-vdW-DF2": -5.23, "HSE06": -5.42}, "methods_on_its_sign": "they agree"}], "taking_off_an_atom": {"about": "The energy to take one atom of the surface into the gas, alone or with ligands from within 5 Å. PET-MAD-S ranked up to 12 unlike atoms that have enough within that reach, mostly with only their own and the nearest others, and DFT relaxed what the easiest of those left behind. That had no further search, so each value is an upper bound on its reaction's energy in this cell. A lone atom was taken from a modified site. Bonds and moves are net changes, since a like atom can drop into the hole. Only these products were tried.", "from_this_surface": [{"leaves_as": "AlF₃(g)", "its_unpaired_electrons_in_r²SCAN+rVV10": 0, "energy_eV": {"r²SCAN+rVV10": 3.06, "RPBE": 1.41, "rev-vdW-DF2": 2.51, "HSE06": 2.27}, "methods_on_the_sign": "they agree", "bonds_cut": {"Al–O": 2, "Al–F": 3}, "its_ligands": "It had 3 of its 3 ligands already.", "atoms_tried": 12, "largest_move_of_the_rest_Å": 0.27}]}, "the_modified_layer": {"about": "All in r²SCAN+rVV10, as means over each group. For the surface's own atoms, two numbers are the values before and after the modification. Bonds are judged by distance. A back bond joins two of the starting surface's atoms, other than H and terminal groups, and counts as broken once it's 25% longer or another atom has gone into it. ICOHP (more negative for a stronger covalent bond, and not a bond energy) and the bond order ICOBI come from our DFT code's own, still provisional projection, and compare only between bonds of the same elements. Bader's charges are left out where their basins are in doubt. Löwdin's depend on the projection, and show only trends.", "added_atoms": [{"atoms": "14 F, bonded to 2 Al", "height_over_those_Å": 0.98, "Bader_charge_e": -0.89, "Löwdin_charge_e": -0.46, "F–Al": {"length_Å": 1.806, "range_Å": [1.75, 1.86], "ICOHP_eV": -5.21, "ICOBI": 0.37}}, {"atoms": "3 F, bonded to 3 Al, with at least one of those over 0.6 Å above it", "height_over_those_Å": 0.28, "Bader_charge_e": -0.92, "Löwdin_charge_e": -0.42, "F–Al": {"length_Å": 1.958, "range_Å": [1.82, 2.11], "ICOHP_eV": -3.71, "ICOBI": 0.26}}, {"atoms": "3 F, bonded to 1 Al", "height_over_those_Å": 1.02, "Bader_charge_e": -0.87, "Löwdin_charge_e": -0.54, "F–Al": {"length_Å": 1.647, "ICOHP_eV": -7.86, "ICOBI": 0.64}}], "lowest_and_highest_added_atom_over_the_starting_top_Å": [-0.27, 2.21], "mean_distance_to_the_nearest_like_added_atom_Å": {"F": 2.52}, "the_surface's_atoms": [{"atoms": "8 Al, bonded to 1 F of the added atoms", "rise_Å": -0.06, "Bader_charge_e": [2.6, 2.6], "change_of_Löwdin_charge_e": 0.04, "back_bonds_an_atom": {"before": 6.0, "kept": 5.0, "lost_in_the_exchange": 1.0}, "kept_back_bonds": {"to": "O", "length_Å": [1.9, 1.9], "ICOHP_eV": [-4.72, -4.75], "ICOBI": [0.387, 0.399]}}, {"atoms": "6 Al, bonded to 2 F of the added atoms", "rise_Å": 0.28, "Bader_charge_e": [2.58, 2.61], "change_of_Löwdin_charge_e": 0.03, "back_bonds_an_atom": {"before": 4.5, "kept": 3.5, "lost_in_the_exchange": 1.0}, "kept_back_bonds": {"to": "O", "length_Å": [1.818, 1.863], "ICOHP_eV": [-5.62, -5.18], "ICOBI": [0.522, 0.453]}}, {"atoms": "4 Al, bonded to 3 F of the added atoms", "rise_Å": 0.44, "Bader_charge_e": [2.58, 2.62], "change_of_Löwdin_charge_e": 0.07, "back_bonds_an_atom": {"before": 4.5, "kept": 2.0, "lost_in_the_exchange": 2.5, "new": {"O": 0.8}}, "kept_back_bonds": {"to": "O", "length_Å": [1.877, 1.88], "ICOHP_eV": [-5.01, -4.88], "ICOBI": [0.449, 0.427]}}, {"atoms": "2 Al, bonded to 4 F of the added atoms", "rise_Å": 1.24, "Bader_charge_e": [2.55, 2.63], "change_of_Löwdin_charge_e": 0.05, "back_bonds_an_atom": {"before": 3.0, "kept": 0.0, "lost_in_the_exchange": 3.0, "new": {"O": 2.0}}}], "broken_back_bonds_in_the_cell": 0}, "levels_eV": {"about": "The edges are the highest filled and lowest empty levels on the mesh, from the vacuum over the top face. The whole slab's are often states of its untreated back, so the upper half's take only levels with a third or more of their weight above about the starting slab's middle, and can jump by 1 eV or more as a level crosses that share. They are a thin slab's, which may be surface states, and aren't the bulk's ionisation energy or electron affinity.", "edges": {"r²SCAN+rVV10": {"before": {"whole_slab": [-6.65, -1.29], "upper_half": [-6.65, -1.29]}, "after": {"whole_slab": [-9.24, -3.89], "upper_half": [-9.24, -2.33]}}, "HSE06": {"before": {"whole_slab": [-7.37, -1.19], "upper_half": [-7.37, -1.19]}, "after": {"whole_slab": [-10.15, -3.94], "upper_half": [-10.15, -2.07]}}}, "rise_of_the_vacuum_level_over_the_held_atoms'_potential": {"r²SCAN+rVV10": 2.69, "RPBE": 2.64, "rev-vdW-DF2": 2.56, "HSE06": 2.83}}, "other_structures": {"others_that_r²SCAN+rVV10_relaxed_to_within_0.01_to_0.2_eV_a_cell": 1, "some_with_other_sites_or_bonds (which needn't be the next lowest)": [{"r²SCAN+rVV10_energy_above_this_one_eV_a_cell": 0.14, "added_atoms": "14 F bonded to 2 Al; 3 F bonded to 1 Al; 3 F bonded to 3 Al, with at least one of those over 0.6 Å above it. Broken bonds of the surface's own: 1. New ones: 8."}, {"r²SCAN+rVV10_energy_above_this_one_eV_a_cell": 1.1, "added_atoms": "12 F bonded to 2 Al; 4 F bonded to 1 Al; 4 F bonded to 3 Al, with at least one of those over 0.6 Å above it. Broken bonds of the surface's own: 1. New ones: 5."}]}, "structure": {"about": "Relaxed in r²SCAN+rVV10, in Cartesian Å, and without its 63 deepest atoms.", "cell": [[12.576, 0.0, 0.0], [-6.288, 10.891, 0.0], [0.0, 0.0, 26.0]], "added": ["F -0.69 2.72 10.97", "F 5.53 6.77 10.90", "F 1.03 7.30 10.79", "F -1.49 7.56 10.76", "F -2.98 5.20 10.72", "F 10.52 0.44 10.70", "F -4.05 7.69 10.68", "F 9.20 2.80 10.64", "F 6.69 9.22 10.60", "F 3.95 8.95 10.58", "F -0.49 1.48 8.63", "F 7.02 0.44 8.58", "F 5.11 2.82 8.57", "F 4.23 7.38 8.57", "F 2.57 1.96 8.56", "F -2.22 10.81 8.55", "F 0.64 4.35 8.54", "F 3.08 4.61 8.52", "F 6.09 5.12 8.51", "F 1.54 6.68 8.49"], "others": ["Al 10.72 2.08 10.01", "Al 5.40 8.13 9.99", "Al -2.77 6.76 9.88", "Al -0.09 7.44 9.59", "Al 8.96 4.10 9.38", "Al -4.59 8.85 9.36", "Al 3.62 10.28 9.34", "O -1.30 6.24 8.73", "O 10.55 3.48 8.66", "O 8.74 5.80 8.61", "O 6.70 7.77 8.60", "O -0.26 8.87 8.60", "O -3.00 8.19 8.60", "O 9.68 1.12 8.60", "O -4.73 10.42 8.58", "O 2.35 9.34 8.57", "O 7.71 3.17 8.56", "O 5.14 9.70 8.55", "Al -0.93 4.68 7.80", "Al 8.09 1.59 7.77", "Al -1.76 9.30 7.76", "Al -6.25 10.85 7.75", "Al 3.60 3.11 7.73", "Al 7.18 6.24 7.72", "Al 2.69 7.84 7.69", "Al 0.90 9.84 7.49", "Al 2.69 0.48 7.44", "Al 6.32 3.63 7.43", "Al 1.79 5.15 7.33", "Al -2.71 6.76 7.26", "Al 10.73 2.07 7.25", "Al 5.43 8.34 7.22", "O 1.10 0.97 6.51", "O 2.98 6.34 6.50", "O -0.62 3.22 6.50", "O -0.67 10.29 6.49", "O 3.87 1.66 6.49", "O -2.28 5.14 6.49", "O 6.69 2.04 6.49", "O 0.20 5.63 6.48", "O 4.70 4.07 6.48", "O 8.36 0.13 6.47", "O 2.20 3.58 6.46", "O -3.16 9.81 6.46", "O 11.20 0.47 6.45", "O 1.32 8.26 6.45", "O 5.79 6.71 6.45", "O 8.28 7.20 6.44", "O 7.46 4.81 6.44", "O -1.52 7.88 6.44", "O 9.19 2.53 6.42", "O 3.82 8.72 6.41", "O 6.59 9.46 6.40", "Al 5.39 1.03 5.65", "Al 0.90 2.58 5.63", "Al 4.49 5.69 5.62", "Al 0.01 7.27 5.61", "Al 3.57 10.38 5.60", "Al 8.96 4.16 5.60", "Al -4.46 8.84 5.58", "Al 8.07 1.55 5.17", "Al -0.89 4.67 5.17", "Al -1.78 9.35 5.17", "Al 3.60 3.09 5.16", "Al 0.00 0.00 5.15", "Al 7.18 6.22 5.14", "Al 2.69 7.78 5.13"]}, "run_times": ["r²SCAN+rVV10 relaxation of the starting surface in our DFT code, with other functionals' single points (140 atoms): 652 s on 16 vCPUs (AMD EPYC).", "r²SCAN+rVV10 relaxations of a gas in our DFT code, with other functionals' single points, 5 runs (2 to 4 atoms): 85 to 1,851 s each on 8 vCPUs (AMD EPYC).", "relaxations with the treatment undone, on the learned potential PET-MAD-S (1.6): 122 s on 16 vCPUs (AMD EPYC 9755).", "HSE06 single points in our DFT code, from r²SCAN+rVV10's states (140 atoms): 32 s on one H200.", "basin hopping on the learned potentials PET-MAD-XS and PET-MAD-S (1.6), 5 runs (150 atoms): 7,587 to 13,571 s each on 16 vCPUs (AMD EPYC, Intel Xeon).", "random changes to structures, with no calculation: 9 s on 4 vCPUs (Intel Xeon).", "relaxations with a learned potential, and not DFT, 4 runs (150 atoms): 1 to 29 s each on one shared H100.", "r²SCAN+rVV10 relaxations of a coverage's candidates in our DFT code, with other functionals' single points, 3 runs (150 atoms): 898 to 1,986 s each on 16 vCPUs (AMD EPYC 9755, Intel Xeon, Intel Xeon 6975P-C).", "r²SCAN+rVV10 relaxations of the surfaces that products leave behind, in our DFT code, with other functionals' single points (146 atoms): 911 s on 16 vCPUs (AMD EPYC 9755).", "HSE06 single points in our DFT code, from r²SCAN+rVV10's states (150 atoms): 64 s on one H100."]}